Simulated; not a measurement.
{"formula": "Na2B2O4(OH)4·6H2O", "space_group": "P-1", "property": "quasiparticle band gap", "method": {"name": "G₀W₀ from r²SCAN, without phonons or spin–orbit coupling", "program": "dft", "known_error": "In our tests on 11 crystals to which it gave over 7 eV, G₀W₀ from r²SCAN missed the measured band gap by 0.45 eV on average and by up to 0.9, and was too wide in all five oxides and too narrow in three of four fluorides."}, "notes": ["Excitons absorb light below this gap: by some tens of meV in a covalent semiconductor, by up to several tenths of an eV in an oxide, and by 1 to 4 eV where molecular ions or separate groups, such as NO₂⁻ or VO₄³⁻, hold them.", "The DFT code gives the quasiparticle levels, and our own scripts extrapolate them in plane waves and k-points and interpolate them onto a denser mesh of k-points.", "Coordinates of k are in the reciprocal axes of the conventional cell."], "values": {"band_gap_eV": 8.52, "gap_type": "indirect, but nearly direct", "valence_top_at": "Γ", "conduction_bottom_at": "zone-boundary point k = (0.5, 0, 0)", "least_direct_gap_eV": 8.56, "least_direct_gap_at": "zone-boundary point k = (0.5, 0, 0)", "numerical_error_eV": 0.08, "quasiparticle_weight_at_valence_top": 0.81, "quasiparticle_weight_at_conduction_bottom": 0.84, "gap_between_the_same_states_in_r²SCAN_eV": 4.85, "gap_between_the_same_states_with_bare_exchange_eV": 16.7}, "structure": {"cell": {"a": 6.579, "b": 6.925, "c": 7.149, "alpha": 70.27, "beta": 79.7, "gamma": 65.02}, "sites": [["Na", "1a", 0, 0, 0], ["Na", "1d", 0.5, 0, 0], ["H", "2i", 0.009, 0.6703, 0.499], ["H", "2i", 0.0945, 0.1797, 0.2587], ["H", "2i", 0.1215, 0.5332, 0.2], ["H", "2i", 0.2453, 0.9262, 0.3313], ["H", "2i", 0.3337, 0.5916, 0.1596], ["H", "2i", 0.3342, 0.1288, 0.6463], ["H", "2i", 0.3187, 0.9005, 0.6795], ["H", "2i", 0.3178, 0.4698, 0.9212], ["B", "2i", 0.3087, 0.5089, 0.6305], ["O", "2i", 0.0642, 0.5975, 0.6321], ["O", "2i", 0.1877, 0.0509, 0.2115], ["O", "2i", 0.2017, 0.6126, 0.0975], ["O", "2i", 0.2844, 0.0163, 0.7429], ["O", "2i", 0.3672, 0.7094, 0.5354], ["O", "2i", 0.3884, 0.3647, 0.4969], ["O", "2i", 0.3962, 0.3866, 0.8241]], "relaxed_in": "r²SCAN+rVV10", "starting_structure": "a measured one from the Crystallography Open Database"}, "ground_state": {"method": "r²SCAN+rVV10", "program": "dft", "energy_above_hull_meV_per_atom": 40, "band_gap_eV": 4.82, "magnetic_order": "none"}, "notes_on_the_results": {"notes": ["G₀W₀ starts from r²SCAN without rVV10, whose gap on this structure is 4.85 eV.", "Other k-points, in another valley or along a flat band, lie so near an edge in energy that whether the gap is direct is too close to tell. Taken at face value, the valence band is 0.04 eV lower at the zone-boundary point k = (0.5, 0, 0) than at Γ, and the conduction band is 0.09 eV higher at a point near k = (0.5, 0, 0.3) than at the zone-boundary point k = (0.5, 0, 0).", "On 27 k-points, with the screening and the empty bands cut off at 100 eV, G₀W₀'s gap is an unconverged 8.34 eV. Extrapolating the mesh, from 12 and 27 points, changes that by −0.01 eV. Extrapolating the basis, by runs with harder PAW files and cutoffs of up to 260 eV on a coarser mesh, and by a remainder that is fitted to higher cutoffs in small cells, changes it by +0.20 eV. The numerical error is about ±0.08 eV, mostly from the basis.", "Leaving out phonons usually makes so wide a gap wider than the real one, but G₀W₀ itself can fall short here, and the two errors then partly cancel: against measured gaps with the phonons' narrowing removed, G₀W₀ from r²SCAN was 0.3 eV too narrow in MgO and 0.9 in LiF.", "The remaining notes are on the crystal's structure and ground state.", "Its volume ends 6% smaller than in the measured structure from which it began. The calculation leaves out thermal and zero-point expansion."]}, "run_times": {"this_property": ["G₀W₀@r²SCAN quasiparticle energies with their ground state, 4 runs (34 atoms): from 17 s (12 k-points, 692 bands, 100 eV screening cutoff) to 69 s (4 k-points, 2,705 bands, 260 eV screening cutoff) on 16 vCPUs (Intel Xeon), summing to 2.6 min.", "G₀W₀@r²SCAN quasiparticle energies with their ground state, 2 runs (34 atoms, 4 k-points): 16 s (692 bands, 100 eV screening cutoff) and 42 s (740 bands, 105 eV screening cutoff) on 4 vCPUs (Intel Xeon).", "r²SCAN+rVV10 single point with band energies (34 atoms, 48 k-points, bands at 17 k-points): 10 s on 16 vCPUs (Intel Xeon).", "Together these used 48 vCPU-minutes."]}}